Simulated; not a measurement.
{"formula": "Ag2CdI4", "space_group": "I-42m", "property": "electronic permittivity and Born charges", "method": {"name": "HSE06 perturbation theory, with the ions held, on the structure from r²SCAN+rVV10", "program": "dft", "known_error": "In our tests of HSE06 on 19 crystals without moments, the electronic permittivity was typically 2% from the measured one, and at worst 35% too low."}, "notes": ["The indices and the reflectance, at normal incidence, hold well below the gap and above the vibrations, and the polarisability is by Clausius and Mossotti's relation. A single permittivity is a mean over directions, and the single index and the reflectance follow from the mean electronic permittivity. The principal indices are listed lowest first, and the birefringence is their spread.", "Tensors have x along a and y in the plane of a and b, and a Born tensor is that of the atom at its site's listed position, with a row for each direction of the field.", "The structure's stability wasn't tested in HSE06.", "The values leave out spin–orbit coupling.", "The remaining notes are on the crystal's structure and ground state.", "r²SCAN+rVV10 puts Cu's and Ag's filled d levels too high, so such a compound's gap is typically 1 to 2 eV too narrow, and can close.", "With spin–orbit coupling a gap in r²SCAN+rVV10 is usually too narrow, so it needn't be nearer the real one than the gap without."], "caution": "Some of these results are doubtful; see the notes after them.", "values": {"electronic_permittivity": 4.29, "refractive_index": 2.07, "principal_refractive_indices": [2.069, 2.069, 2.076], "birefringence": 0.006, "reflectance_below_the_gap": 0.122, "electronic_polarisability_Å3_per_formula_unit": 32.0, "electronic_permittivity_tensor": [[4.28, 0, 0], [0, 4.28, 0], [0, 0, 4.31]], "born_charges_e": [{"site": "Ag", "mean": 1.17, "tensor": [[1.17, -0.12, 0], [0.12, 1.17, 0], [0, 0, 1.17]]}, {"site": "Cd", "mean": 2.19, "tensor": [[2.15, 0, 0], [0, 2.15, 0], [0, 0, 2.28]]}, {"site": "I", "mean": -1.13, "tensor": [[-1.12, 0.06, -0.3], [0.06, -1.12, -0.3], [-0.38, -0.38, -1.16]]}]}, "structure": {"cell": {"a": 6.386, "c": 12.574}, "sites": [["Ag", "4d", 0, 0.5, 0.25], ["Cd", "2a", 0, 0, 0], ["I", "8i", 0.2339, 0.2339, 0.384]], "relaxed_in": "r²SCAN+rVV10", "starting_structure": "a calculated one from the Materials Project"}, "ground_state": {"method": "r²SCAN+rVV10", "program": "dft", "energy_above_hull_meV_per_atom": 21, "magnetic_order": "none"}, "notes_on_the_results": {"notes": ["Those differ slightly, which adds to the error of any difference between the runs, and can by itself fail a check.", "The field's k-mesh was a little too coarse. So HSE06's response is corrected by two thirds of the change that r²SCAN shows from that mesh to a converged one, since HSE06's electronic permittivity changed by about that share in our tests. Uncorrected, the mean electronic permittivity is 4.16."]}, "run_times": {"this_property": ["HSE06 single point (7 atoms, 16 k-points): 15 s on 16 vCPUs (AMD EPYC).", "HSE06 DFPT permittivity and Born charges with their ground state (7 atoms, 16 k-points): 7.2 min on 16 vCPUs (AMD EPYC).", "r²SCAN DFPT permittivity and Born charges with their ground state (7 atoms, 16 k-points): 91 s on 4 vCPUs (AMD EPYC).", "r²SCAN DFPT permittivity and Born charges with their ground state (7 atoms, 75 k-points, further k-points of its own for the field's response): 17 s on 16 vCPUs (AMD EPYC).", "Together these used 2.2 vCPU-hours."]}}